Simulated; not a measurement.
{"formula": "Ti2PdAu6", "space_group": "C2/m", "property": "Mössbauer parameters", "of": {"nucleus": "197Au"}, "method": {"name": "r²SCAN", "program": "dft", "known_error": "Those of linear gold(I) were 11 to 38% too small, and those of square-planar gold(III) up to 1.9 mm/s off, most of all where the measured one is near zero. These runs use the DFT code's usual PAW data, as the ground state did."}, "notes": ["The hyperfine field rests on the calculated magnetic order, leaves out its orbital and dipolar parts, which can be as large, and isn't given as a value. It has hardly been tested at this nucleus, and may be several times off.", "Spin–orbit coupling is left out, which can move the gradients at and beside Au. In our tests it moved some heavy elements' by next to nothing, and Bi's in Bi₂Se₃ by over half.", "The gradients are those of the magnetic state, whose order, uneven filling of the orbitals or slight distortion can give a site a gradient or an asymmetry that the structure's symmetry forbids.", "Where the asymmetry is near 1, the signs and Vzz's axis say little.", "The remaining notes are on the crystal's structure and ground state.", "r²SCAN can give a metal moments that are too large, or that the real one lacks, and can choose the wrong order."], "structure": {"cell": {"a": 12.5, "b": 3.993, "c": 6.423, "beta": 109.75}, "sites": [["Ti", "4i", 0.4432, 0, 0.6679], ["Pd", "2a", 0, 0, 0], ["Au", "4i", 0.1051, 0, 0.6644], ["Au", "4i", 0.2187, 0, 0.3346], ["Au", "4i", 0.3418, 0, 0.0036]], "relaxed_in": "r²SCAN", "starting_structure": "a calculated one from the Alexandria database"}, "values": {"sites": {"Au1": {"isomer_shift_mm_per_s": null, "quadrupole_splitting_mm_per_s": 0.62, "Vzz_1e21_V_per_m2": 5.69, "asymmetry": 0.43, "Vzz_axis": "along b", "contact_hyperfine_field_T": null}, "Au2": {"isomer_shift_mm_per_s": null, "quadrupole_splitting_mm_per_s": -0.6, "Vzz_1e21_V_per_m2": -4.98, "asymmetry": 0.91, "Vzz_axis": "at 46° to its shortest bond (to Au)", "contact_hyperfine_field_T": null}, "Au3": {"isomer_shift_mm_per_s": null, "quadrupole_splitting_mm_per_s": -0.7, "Vzz_1e21_V_per_m2": -6.46, "asymmetry": 0.34, "Vzz_axis": "along b", "contact_hyperfine_field_T": null}}}, "ground_state": {"method": "r²SCAN", "program": "dft", "energy_above_hull_meV_per_atom": 52, "magnetic_order": "antiferromagnetic"}, "notes_on_the_results": {"notes": ["The parameters are for atoms at rest. Velocities are for the γ ray of 77.3 keV. The splitting has the sign of eQVzz, for the ground level's tabulated quadrupole moment Q of +547 mb (Stone, IAEA, INDC(NDS)-0833, 2021). A site's number counts its element's sites in the structure's order.", "At Au1 the isomer shift comes out as +2.32 mm/s.", "At Au1 the calculation gives a contact hyperfine field of size 12.8 T.", "At Au2 the isomer shift comes out as +1.88 mm/s.", "At Au2 the calculation gives a contact hyperfine field of size 7.7 T.", "At Au3 the isomer shift comes out as +1.52 mm/s.", "At Au3 the calculation gives a contact hyperfine field of size 15.3 T.", "By Löwdin's projections in the DFT code, Au1's d orbitals hold 9.65 electrons, and dxy + dx²−y² − (dxz + dyz)/2 − dz² is +0.04, with z along the axis of Vzz; Au2's d orbitals hold 9.67 electrons, and dxy + dx²−y² − (dxz + dyz)/2 − dz² is 0.00, with z along the axis of Vzz; Au3's d orbitals hold 9.69 electrons, and dxy + dx²−y² − (dxz + dyz)/2 − dz² is −0.02, with z along the axis of Vzz. These counts move charge from anions to cations, so they compare only between sites with like neighbours, and to about 0.03 electron. A positive imbalance makes Vzz more positive, but uneven p orbitals, which aren't counted, often outweigh it.", "The isomer shift is against a source in Pt, from the density at the nucleus by a straight line that is fitted to the measured shifts of 12 sites. It misses those by nearly a fifth of their range, so the shift isn't given as a value."]}, "run_times": {"this_property": ["r²SCAN single point with electric field gradients (18 atoms, 640 k-points, spin-polarised): 2.1 min on 16 vCPUs (Intel Xeon).", "r²SCAN single point with electric field gradients on a coarser k-mesh as a check (18 atoms, 336 k-points, spin-polarised): 65 s on 16 vCPUs (Intel Xeon).", "r²SCAN single point (18 atoms, 320 k-points, spin-polarised): 72 s on 16 vCPUs (AMD EPYC).", "Together these used 70 vCPU-minutes."]}}